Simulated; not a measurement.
{"formula": "BaSrHfZrO6", "space_group": "P2_1", "property": "elastic stiffness", "method": {"name": "r²SCAN, from the stresses under small strains with the atoms relaxed, at 0 K", "program": "dft", "known_error": "In our tests of r²SCAN on semiconductors and insulators without moments, the bulk modulus was typically 6% from the measured one (167 crystals), and the shear modulus 4%, mostly too high (57)."}, "notes": ["The values leave out spin–orbit coupling.", "The remaining notes are on the crystal's structure and ground state.", "The gap in r²SCAN is typically 20 to 30% too narrow, by our tests."], "caution": "Some of these results are doubtful; see the notes after them.", "values": {"bulk_modulus_GPa": null, "shear_modulus_GPa": null, "young_modulus_GPa": null, "poisson_ratio": null, "elastically_stable": null, "elastic_constants_GPa": null, "density_g_per_cm3": 6.87}, "structure": {"cell": {"a": 5.881, "b": 5.869, "c": 8.274, "beta": 90.02}, "sites": [["Ba", "2a", 0.2453, 0, 0.0001], ["Sr", "2a", 0.2508, 0.9831, 0.4999], ["Hf", "2a", 0.2495, 0.4947, 0.2545], ["Zr", "2a", 0.2494, 0.4946, 0.7454], ["O", "2a", 0.0105, 0.7582, 0.7702], ["O", "2a", 0.0123, 0.7567, 0.2298], ["O", "2a", 0.186, 0.504, 0.4993], ["O", "2a", 0.293, 0.4949, 0.0012], ["O", "2a", 0.4876, 0.2353, 0.286], ["O", "2a", 0.4898, 0.2335, 0.714]], "relaxed_in": "r²SCAN", "starting_structure": "a calculated one from the Materials Project"}, "ground_state": {"method": "r²SCAN", "program": "dft", "energy_above_hull_meV_per_atom": 12, "magnetic_order": "none"}, "notes_on_the_results": {"notes": ["A strain of about 1% moves atoms by up to 0.37 Å, too far for the stresses to be taken as linear in it, so there are no reliable elastic constants. The crystal is very soft along that motion, or unstable. Atoms of the site O2, counting that element's sites in the structure's order, move furthest, one of them roughly along [11−1], under the strain ε₂ = −1%, ε₄ = +1.5% (x along a and y in the plane of a and b).", "A linear fit to the stresses all the same gives, in GPa, C₁₁ = 286, C₁₂ = 94.6, C₁₃ = 105, C₂₂ = 272, C₂₃ = 99.8, C₃₃ = 288, C₄₄ = 74.8, C₅₅ = 77.2, C₆₆ = 40.4, C₁₅ = −0.6, C₂₅ = −0.5, C₃₅ = −0.3, C₄₆ = 13.0 (atoms relaxed under strains of about 1%, x along a and y in the plane of a and b). Hill's mean of those gives a bulk modulus of 161 GPa and a shear modulus of 70.7 GPa. These numbers may be far off, and don't count as results.", "The remaining notes are on the crystal's structure and ground state.", "An estimate puts this formula's other structure higher. It rests on a stored DFT result in the DFT code's r²SCAN+rVV10, shifted by a fit to the scale of the DFT code's r²SCAN. Only the shift depends on a structure that a learned potential relaxed."]}, "run_times": {"this_property": ["r²SCAN relaxation in a fixed cell for the elastic constants, 8 runs (20 atoms, 72 k-points): from 30 s (6 steps) to 91 s (9 steps) on 16 vCPUs (AMD EPYC), summing to 6.9 min."]}}